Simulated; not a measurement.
{"formula": "CaCrCuAs2", "space_group": "I-4m2", "property": "plasma frequency and Fermi velocity", "method": {"name": "r²SCAN", "program": "The DFT code and BoltzTraP2 26.3.1", "known_error": "In our tests on 28 metals, its plasma frequencies missed the measured ones by 13% in the median and were mostly too high, most of all in the magnets Fe and FeSn, at 1.7 and 2.6 times the measured."}, "notes": ["BoltzTraP2 interpolated the bands from 210 irreducible k-points. The sums over the Fermi surface are at 300 K, without spin–orbit coupling. The plasma frequency is Drude's, unscreened. All electrons are taken to have one mean free path λ, which isn't calculated. Correlations that make electrons heavier are left out.", "These are the figures of the magnetic order that is given, and can change much with that order.", "The remaining notes are on the crystal's structure and ground state.", "r²SCAN puts the magnetic metals Cr, Fe and Co too low in energy beside many of their compounds, so one that has been made can seem unstable, most of all where that element is among its competing phases.", "r²SCAN can give a metal moments that are too large, or that the real one lacks, and can choose the wrong order."], "caution": "The crystal's structure or ground state is in some doubt; see the notes after the results.", "values": {"plasma_frequency_eV": 2.98, "rms_fermi_velocity_1e5_m_per_s": 3.98, "resistivity_times_mean_free_path_1e-16_ohm_m2": 24.4, "lowest_plasma_frequency_eV": 2.86, "highest_plasma_frequency_eV": 3.04, "resistivity_times_mean_free_path_along_best_axis_1e-16_ohm_m2": 22.2, "resistivity_times_mean_free_path_along_worst_axis_1e-16_ohm_m2": 30.4, "spin_polarisation_of_current_percent": 100}, "structure": {"cell": {"a": 3.986, "c": 12.037}, "sites": [["Ca", "2a", 0, 0, 0], ["Cr", "2c", 0, 0.5, 0.25], ["Cu", "2d", 0, 0.5, 0.75], ["As", "4e", 0, 0, 0.3694]], "relaxed_in": "r²SCAN", "starting_structure": "a guess, made by putting other elements into a known structure and scaling its cell"}, "ground_state": {"method": "r²SCAN", "program": "dft", "energy_above_hull_meV_per_atom": 124, "magnetic_order": "ferromagnetic", "kind_of_order_is_decided_in_this_method": false}, "notes_on_the_results": {"notes": ["The plasma frequency is 3.04 eV in the ab plane and 2.86 along c, with a root mean square of 2.98.", "The resistivity times λ is 22.2 × 10⁻¹⁶ Ω m² in the ab plane and 30.4 along c, with a harmonic mean of 24.4.", "The mean plasma frequency is 2.98 eV for the majority spin and 0.08 eV for the minority spin, which add in squares. In these sums the two spins have 0.41 and 0.00 states per eV and atom. With one relaxation time, the current's spin polarisation is 100%, in favour of the majority spin.", "The remaining notes are on the crystal's structure and ground state.", "The magnetic order is undecided, since the lowest states are too close to rank with confidence."]}, "run_times": {"this_property": ["r²SCAN single point with band energies (5 atoms, 1,024 k-points, bands at 87 k-points, spin-polarised): 62 s on 4 vCPUs (AMD EPYC).", "r²SCAN single point with band energies, 2 runs (5 atoms, 1,024 k-points, spin-polarised): 16 s (bands at 210 k-points) and 24 s (bands at 320 k-points) on 16 vCPUs (AMD EPYC).", "BoltzTraP2, band interpolation and Boltzmann transport, 2 runs (5 atoms, 6 bands): 7 s (210 irreducible k-points) and 8 s (87 irreducible k-points) on 4 vCPUs (Intel Xeon).", "Together these used 16 vCPU-minutes."]}}